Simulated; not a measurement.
{"formula": "BaVSi2O7", "space_group": "I4/m", "property": "surface energy and band edges", "of": {"face": "(0 0 1)", "termination": "O, with half a plane of Ba at 0.57 Å and V at 1.60 Å beneath it as cut"}, "method": {"name": "r²SCAN+U (U = 1 eV on V) on a slab", "program": "dft"}, "notes": ["The cut isn't flat, but goes round some atoms.", "The cut breaks 24.1 Ba–O (2.77 to 3.29 Å) bonds per nm², for the two new faces together.", "In the slab, the orbitals that have a U started from the crystal's own filling. The free atoms were slightly shaken. The outer ions' other fillings weren't searched, and one may lie lower.", "The slab is bare and stoichiometric. A learned potential (PET-OMat) chose its cut and starting positions, from which r²SCAN+U relaxed it.", "The remaining notes are on the crystal's structure and ground state.", "A real form can lie above another if it is made at high pressure or temperature. DFT can also misrank two forms, as r²SCAN puts rutile above anatase, and hcp Co above bcc.", "r²SCAN+U can choose the wrong magnetic order, or give one to a crystal that really has none.", "A U can give moments to a compound with one d electron that really has none, as it does the metal SrVO₃, and VO₂, whose ions really pair."], "caution": "Some of these results are doubtful; see the notes after them.", "structure": {"cell": {"a": 7.063, "c": 11.458}, "sites": [["Ba", "4d", 0, 0.5, 0.25], ["V", "4e", 0, 0, 0.1601], ["Si", "8h", 0.2586, 0.2918, 0], ["O", "4e", 0, 0, 0.3001], ["O", "8h", 0.2289, 0.5202, 0], ["O", "16i", 0.1623, 0.214, 0.1183]], "relaxed_in": "r²SCAN+U (U = 1 eV on V)", "starting_structure": "a calculated one from the Materials Project", "slab": {"atoms": 44, "thickness_A": 11.5, "surface_cell": {"a": 7.06, "b": 7.06, "gamma": 90.0}}}, "values": {"surface_energy_J_per_m2": null, "ionisation_energy_eV": null, "electron_affinity_eV": null}, "ground_state": {"method": "r²SCAN+U", "program": "dft", "energy_above_hull_meV_per_atom": 10, "magnetic_order": "antiferromagnetic"}, "notes_on_the_results": {"notes": ["The slab, or the cell that it's set against, may not have kept the crystal's state of spins and orbitals. More than 3.5 Å below the face, neighbouring atoms move 0.8 Å against each other as the slab relaxes, so it may no longer be a piece of this crystal. So its figures are unreliable, and none is given as a value.", "The remaining notes are on the crystal's structure and ground state.", "The crystal lies 10 meV per atom above another structure of this formula, one from the Materials Project in space group Cmcm."], "on_the_method": {"known_error": "None applies, since it gives no value."}}, "run_times": {"this_property": ["The learned potential PET-OMat, first guess at the structure, which DFT may not use (22 atoms): 10 s on 4 vCPUs (AMD EPYC).", "The learned potential PET-OMat, screening and relaxations of candidate slabs, 4 runs: from 4.8 min (at most 96 atoms, 1 face) to 20 min (at most 96 atoms, 8 faces) on 16 vCPUs (AMD EPYC), summing to 42 min.", "r²SCAN+U relaxation in a fixed cell, 8 runs (spin-polarised): from 24 s (22 atoms, 36 k-points, 6 steps) to 5.7 min (132 atoms, 6 k-points, cell with vacuum, 8 steps) on 16 vCPUs (AMD EPYC), summing to 18 min.", "r²SCAN+U single point, 3 runs (22 atoms, spin-polarised): from 43 s (36 k-points) to 54 s (45 k-points) on 4 vCPUs (AMD EPYC), summing to 2.5 min.", "r²SCAN+U single point, 7 runs (spin-polarised, cell with vacuum): from 23 s (44 atoms, 4 k-points) to 2.4 min (132 atoms, 6 k-points) on 16 vCPUs (AMD EPYC), summing to 6.9 min.", "r²SCAN+U single point with band energies, 2 runs (spin-polarised, cell with vacuum): 2.1 min (66 atoms, 9 k-points, bands at 20 k-points) and 7.4 min (132 atoms, 6 k-points, bands at 17 k-points) on 16 vCPUs (AMD EPYC).", "r²SCAN+U single point with band energies (22 atoms, 3×3×3 k-mesh, bands at 1 k-point, spin-polarised): 20 s on 4 vCPUs (AMD EPYC).", "HSE06 single point with band energies (22 atoms, 3×3×3 k-mesh, bands at 4 k-points, spin-polarised): 40 s on 16 vCPUs (AMD EPYC).", "HSE06 single point (44 atoms, 4 k-points, spin-polarised, cell with vacuum): 19 min on 16 vCPUs (AMD EPYC).", "HSE06 single point (88 atoms, 2 k-points, spin-polarised, cell with vacuum): 25 min on 32 vCPUs (AMD EPYC).", "Together these used 39 vCPU-hours.", "These runs were for 3 cuts of its faces together."]}}